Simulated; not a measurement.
{"formula": "PtCu2Sn8", "space_group": "C2/m", "property": "orbital make-up of the electronic states", "method": {"name": "r²SCAN, with Löwdin's projections of the states", "program": "our DFT code", "known_error": "In our tests on 61 crystals, our DFT code and VASP agreed within 0.05 eV on a centre and 1 point on a share nine times in ten, but another choice of orbitals often changes a share by 10 to 60% of itself, and typically moves a centre by 0.1 eV, or by 0.3 for an early metal's d and 0.7 for a metal's p."}, "notes": ["Our DFT code projects the states on free atoms' orbitals, made orthogonal by Löwdin's method, and our own script averages over energy, so counts and shares are approximate.", "A shell's centre is the mean energy of the middle 80% of its filled states, over all its element's atoms, and its marks are the means around their 10% and 90% points. Its count includes its share of the bonds, so a formally empty shell has one too.", "Energies are from the Fermi level, and states are counted down to −12 eV, or −17 for Sn 5s and Sn 5p. A shell may have gaps between its marks, so its centre is a mean and needn't be a level. Weight in a distant band can pull a mark far out, and the centre too.", "Densities of states are of both spins, and are converged to about 5%, except beside narrow peaks and in dips. Those at the Fermi level are averaged over about 0.1 eV, so beside a steep edge they take in its tail.", "The rest of the states lies in shells that aren't named, such as most elements' outer s, or in no orbital, as between the atoms. Most metals' empty p shells aren't projected on, so their neighbours' counts and shares take in part of that weight.", "These states are calculated without spin–orbit coupling, which would split Pt 5d and Sn 5p.", "The remaining notes are on the crystal's structure and ground state.", "r²SCAN puts grey tin, the reference for Sn, about 0.1 eV per atom too far below white tin, the metal (against the real difference in Mehl et al., arXiv:2010.07168). So a metal's formation energy can be about 0.1 eV too high for each Sn atom, as our fit to measured intermetallics also finds, with a wide scatter. That changes its energy above the hull only where elemental Sn is a competing phase."], "structure": {"cell": {"a": 10.209, "b": 8.325, "c": 6.386, "beta": 100.37}, "sites": [["Pt", "2a", 0, 0, 0], ["Cu", "4i", 0.1116, 0, 0.4419], ["Sn", "4i", 0.2637, 0, 0.1404], ["Sn", "4i", 0.3374, 0, 0.7014], ["Sn", "8j", 0.0478, 0.2393, 0.7384]], "relaxed_in": "r²SCAN", "starting_structure": "a calculated one from the Alexandria database"}, "values": {"filled_shells": {"Pt 5d": {"electrons_per_atom": 9.0, "centre_eV": -3.99, "lower_mark_eV": -5.9, "upper_mark_eV": -2.2}, "Cu 3d": {"electrons_per_atom": 9.7, "centre_eV": -3.35, "lower_mark_eV": -4.3, "upper_mark_eV": -2.5}, "Sn 5s": {"electrons_per_atom": 1.5, "centre_eV": -7.26, "lower_mark_eV": -10.0, "upper_mark_eV": -2.5}, "Sn 5p": {"electrons_per_atom": 2.6, "centre_eV": -3.17, "lower_mark_eV": -7.9, "upper_mark_eV": -0.7}}, "states_at_the_fermi_level_per_eV_per_atom": 0.31, "mean_states_per_eV_per_atom_in_ranges_from_the_fermi_level": {"−1.5 to 0 eV": 0.47, "−0.3 to 0 eV": 0.3, "0 to 0.3 eV": 0.34, "0 to 1.5 eV": 0.34}, "shares_at_the_fermi_level_percent": {"Sn 5p": 72, "Sn 5s": 13, "Cu 3d": 4, "Pt 5d": 4, "the rest": 6}, "states_at_the_fermi_level_per_eV_per_atom_of_its_element": {"Pt 5d": 0.14, "Cu 3d": 0.073, "Sn 5s": 0.054, "Sn 5p": 0.31}}, "ground_state": {"method": "r²SCAN", "program": "our DFT code", "energy_above_hull_meV_per_atom": 123, "magnetic_order": "none"}, "notes_on_the_results": {"notes": ["Within 1.5 eV of the Fermi level the density of states, per eV and atom and averaged over about 0.1 eV, is highest (0.58) at −1.10 eV. Within 1.5 eV of the Fermi level it is lowest (0.29) at −0.10 eV."]}, "run_times": {"this_property": ["Our DFT code, r²SCAN single point with density of states (11 atoms, 6×6×6 k-mesh, 1,100-point k-mesh for the density of states): 81 s on 16 vCPUs (Intel Xeon)."]}}